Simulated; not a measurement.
{"film": "NiSi2", "face": "NiSi₂(111)", "precursor": "Ni(dmap)2", "co_reactants": ["Si2H6"], "abbreviations": {"Hdmap": "1-dimethylamino-2-propanol, C5H13NO", "dmap": "1-dimethylamino-2-propoxide, C5H12NO"}, "about": "A calculated cycle of thermal atomic layer deposition (ALD), in growth on one face of the film itself, so it says nothing of nucleation on another material. Its values are calculated, and use a measurement only where they say so. The precursor and the process may never have been tried, and volatility wasn't calculated. * marks an adsorbed species, (g) a gas and (s) a solid. Formulas show which atoms are joined, and no multiple bonds.", "caveat": "In rev-vdW-DF2's tests of this slab with Cl, CO and an adatom, a finer k-mesh than the energies' moved an energy of adsorption by up to 0.02 eV (2.5%), a wider cell (where the site was the same) by 0.009 eV (1.1%), and more held layers by 0.01 eV (1.2%), where the percentages are of those energies' mean size.", "series": ["Thermal ALD on NiSi₂(111) with Si2H6, in which the metal's precursor changes", "Thermal ALD on NiSi₂(111) from Ni(dmap)2, in which the co-reactant changes", "Thermal ALD from Ni(dmap)2 and Si2H6, in which the film or its face changes"], "conditions": "Ni(dmap)2 at 10 Pa for 2 s, then Si2H6 at 100 Pa for 10 s, each followed by 5 s in vacuum.", "method": {"slab": "The slab was cut from the crystal at rev-vdW-DF2's lattice (a = 5.437 Å), and is 10.9 Å thick, with its lowest 50% of atoms held and Si outermost. In rev-vdW-DF2 it had the lowest surface energy of 18 endings of 9 low-index faces that aren't polar, each in its smallest cell, at chemical potentials midway between those of the film's equilibria with its two neighbouring solids.", "dft": "Plane-wave PAW DFT in our DFT code. Each adsorbed fragment and each step was calculated alone on a slab about 11 to 14 Å wide. Learned potentials proposed poses and paths, and rev-vdW-DF2 gave the structures and the adsorbates' harmonic vibrations. r²SCAN+rVV10, optB88-vdW and RPBE are single points on those. optB88-vdW is close kin to rev-vdW-DF2, so their agreement shows little. RPBE has no dispersion, and can leave a molecule unbound on those structures, which acts as a false barrier to its landing, so its kinetics means little for bulky precursors.", "network": "The steps were listed by rule: the loss of each ligand, the scissions of small fragments, chosen transfers of H and of ligands, and the ways to volatile products. A step outside that list may be faster. A metal complex or silane that any of our cycles doses is taken only in the pose in which it lands, even where a step makes it on the face. Some have a form that is lower by 0.2 to about 2 eV, so such a step can be far too slow. A larger ligand breaks down only by the one or two routes that a rough search with the learned potential PET-MAD found easiest, and takes H in one order. That choice matters: for one Ru precursor, adding other cycles' carbon fragments cut the growth 7 to 600 times, and the precursor's own deposition thousands of times.", "rates": "Harmonic transition-state theory, on the adsorbates' own modes less a saddle's lowest, with those under 50 cm⁻¹ raised to that, and ideal gases with their full entropy. There's no tunnelling, and equivalent paths count once. Diffusion and a molecule's landing in its adsorbed state are assumed to have no barrier. An atom joins or leaves a solid, with no barrier, as a bare adatom. On a flat face a lone one usually lies well above the solid, so the last ligand may leave more easily at a real step or island. A metal atom can also do so with one of the face's O, as at a kink, and in a further run with one halogen. Either can give etching, which may or may not be real. Where DFT's layers of a compound film's own elements, or of Al or Zn, gather into islands, atoms also pass straight between those and the solids, which can speed etching as well as growth, though a step's values are a lone adatom's. Other atoms first have to leave theirs.", "simulation": "Our own mean-field rate equations, with 15 sites a nm² and nothing fitted to measurements, ran from the clean face for up to 100 cycles. Residues can go on building up for thousands, so even a growth that isn't marked as still changing may later fall, or stop. By-products never return, one with a metal, Si or B but no C or H leaves no faster than its vapour pressure in that functional allows (where it isn't also a reactant, and the calculated solids and 100 Pa of O2 can make it up; RPBE's is often many powers of ten above the others', and can give false etching), and the face keeps its structure. In a cycle, residues stay on top and block the face, and a solid that their chemical potentials favour is only noted. The precursor was also run by itself, on the steps that all its cycles on this face share, and once more with its metal's carbides, nitrides, oxides and phosphides free to grow and one atomic layer of the film within reach. Any carbon of its own can also become graphite, with no barrier, in a third such run, and in no other. In those three its own O, and its N except on a nitride, are crowded as its other fragments are. No other solid has a surface of its own, so the model can miss the growth of an oxide that ends a real window. The cycles ended sooner only where they repeated exactly, or were very slow to integrate. Any others are marked as still changing if their deposit varied by over 5% plus 0.005 atoms a nm² in the last 30, unless they swing. A swing's mean can depend on the time steps. The metal and each calculated compound of the film's two elements can grow, with no barrier to nucleation or to mixing, though a bare metal atom reaches a compound only through its pure solid, and one atomic layer of the earlier film can react in each cycle, or in the whole of a reactant's run by itself. Many windows rest on that depth. Si or B that nothing takes up stays adsorbed, so its dose limits itself by assumption. Bare foreign adatoms that are under 1e-20 a site name no solid, unless the face also holds islands of them, or bare carbon chains.", "crowding": "A fragment's binding weakens as in DFT's layers of it, or of one with the same two or more atoms other than H, and steeply beyond the densest, which a small cell can make too sharp for a large ligand. Any other, and NH3, is raised by the layer's spreading pressure times its van der Waals footprint, and if it's volatile by at most its binding. Any attraction in DFT's layers is left out, unless single atoms gather into islands. A gas with a calculated vapour pressure counts as volatile above 1e-4 Pa, a sharp switch that can itself start or stop the growth. Only this cycle's own layers lend their curves, so another cycle on this face may crowd the same fragment differently. A molecule that may lie on top of the layer takes almost no room, so one that evaporates slowly can pile up past a layer. A metal complex's saddle is raised as its reactants are, and any other by the mean of its two sides. There are no hydrogen bonds between unlike species, so NH3 and H2O are hindered too much. In 5678 of our rev-vdW-DF2 calculations of a fragment or a saddle in a layer of another, made after this rule was chosen, the mean rise was 0.52 eV, and 0.80 eV by this rule, whose mean error was 0.50 eV (77% of the rises' mean size). 40% of those layers were of O, CO, Cl or F, and 75% on pure metals. A full layer can jam, since a step's products need their whole size in it, which can give a false lack of growth. Growth can be very sensitive to those sizes: making one residue 7% smaller cut one cycle's a hundredfold, and giving fragments that differ only in H their own sizes, in place of one, moved some onsets by over 200 K, in several functionals alike. The model also assumes that H crowds only H, that bare metal atoms crowd only each other, that a co-reactant's own O, N, halogen, Si, B, Al or Zn species crowd only each other (but for O beside a halide or oxide precursor), and that all the rest crowd each other. In DFT's layers those groups do crowd each other. The assumption stands in for a real layer's defects and for reactions on top of it, so the groups' amounts can add up to more than a real face holds. One further run has a single group. Where a layer was calculated in two cells, and its lone fragment binds more strongly in the wider one than in the narrower, that gain is left out, as is any smaller repulsion."}, "checks_against_measurements": ["This model missed our pass mark against published processes (70% of each outcome right, and temperatures within 50 K, better than guessing their median and 75% in order). So did an earlier version, whose cases guided its changes. It ran at its own doses, on flat faces, and is fitted to no case, but wasn't built blind to any. Growth counted, self-limited or not, at any temperature that the paper tried, unless one foreign solid stayed favoured. The figures are rev-vdW-DF2's. Its new cases are too few for a pass. Of 6 processes that grew the metal, it grew it in 3, but all of those are just old cases with one more dose. In 6 that grew an oxide or a nitride, it grew no metal, but nothing else either. For 7 precursors, its temperatures of decomposition were a mean 219 K from the published ones (42% of the absolute temperature; +162 K with its sign), or 120 K (23%; +40 K) if their carbon can become graphite, against 85 K for guessing their median. Many of the published ones are only upper bounds, and one is disputed. On the old cases, which are no test of the changes, it grew the metal in 19 of the 24 that did (RPBE in 4, and rev-vdW-DF2 in 2 if every adsorbate crowds every other), and wrongly in 3 of the 11 that didn't. It was off by 78 K (16%; +58 K) in 18 lowest reported temperatures of growth, against 47 K for guessing, and by 267 K (50%; +255 K) in 8 of decomposition, or 126 K (24%; +37 K) with graphite, against 86 K. Temperatures outside 50 to 650 °C count as those ends, and without graphite 9 of the 15 precursors didn't decompose below 650 °C. Most of the processes that grew the metal burn the ligands of Ru, Rh or Ir, and none confirms the model's growth from a chloride, or of a silicide or an aluminide.", "Against the tabulated enthalpies of 26 whole reactions of 12 precursors (halides, carbonyls and RuO₄), for each molecule of precursor, the mean absolute error was 1.57 eV (47% of the mean size) in rev-vdW-DF2, 1.59 (47%) in r²SCAN+rVV10, 1.94 (57%) in optB88-vdW and 1.76 (52%) in RPBE. Every one was too far uphill in every method, so the methods' spread doesn't show this error. VASP repeated three of them in all but RPBE, and was a further 0.05 to 0.36 eV uphill (2% to 13% of the error). In rev-vdW-DF2, 93 differences between them of over 0.3 eV (5.1 on average) were 15% off, and 95% had the right sign. So rev-vdW-DF2 missed our pass mark (0.5 eV and 15%). For 3 that burn two precursors' ligands, the mean absolute error was 5.53 eV (8.9% of the mean size) in rev-vdW-DF2, 4.46 (7.1%) in r²SCAN+rVV10, 5.67 (9.1%) in optB88-vdW and 4.88 (7.8%) in RPBE. So rev-vdW-DF2 missed our pass mark (the same).", "Against 15 barriers of small molecules on Ru, Rh, Ir and NiAl, derived from measurements (three are those of functionals that match molecular beams, one of them RPBE), the mean absolute error was 0.41 eV (46% of the mean size) in rev-vdW-DF2, 0.50 (55%) in r²SCAN+rVV10, 0.35 (39%) in optB88-vdW and 0.16 (18%) in RPBE. On average rev-vdW-DF2 put the 7 from the gas 0.56 eV (77%) too low, the 5 splittings on the surface 0.29 eV (31%) too low and the 3 recombinations 0.28 eV (22%) too high. In rev-vdW-DF2, 29 differences between them of over 0.2 eV (0.87 on average) were 58% off, and 86% had the right sign. So rev-vdW-DF2 missed our pass mark (0.2 eV and 25%, with differences under 50% off and 85% right in sign). RPBE met it. Trends between faces are barely tested. No measured case had a halogen, a precursor or a large ligand, or was on Mo or a silicide.", "Against 9 binding energies of H, O and small molecules on Ru, Rh and Ir, derived from measurements, the mean absolute error was 0.33 eV (29% of the mean size) in rev-vdW-DF2, 0.49 (43%) in r²SCAN+rVV10, 0.33 (29%) in optB88-vdW and 0.29 (25%) in RPBE. In rev-vdW-DF2, all of them were too strong. RPBE's error is mostly that of NH₃ and two alkanes, which it binds too weakly or not at all. In rev-vdW-DF2, 7 differences between them of over 0.2 eV (0.61 on average) were 25% off, and 100% had the right sign. So rev-vdW-DF2 missed our pass mark (0.2 eV and 25%, with differences under 50% off and 85% right in sign). Trends between faces are barely tested. No measured case had a halogen, a precursor or a large ligand, or was on Mo or a compound."], "this_network": {"fragments": 82, "steps": {"with a saddle": 121, "with no saddle on their lowest proposed path": 5, "with an estimated top": 3, "dropped, since a fragment of theirs falls apart by itself": 1}, "layers": 21}, "how_steps_are_given": "Each functional's list is the reaction energy and the barrier (electronic, in eV), and log10 of the rate constant per second at 200, 300 and 400 °C. All are for the bare face, and count from reactants that lie apart, so crowding changes them. A rate is the constant times each reactant's coverage, and a landing's is for one site at its dose's pressure. The bonds and the prefactor are rev-vdW-DF2's, and the prefactor goes with the electronic barrier at 300 °C. The lists of fastest steps rank only scissions, chosen transfers and desorption, and not additions or most other reverse steps, which may be faster.", "cycle": {"simulation": "rev-vdW-DF2's at 400 °C", "outcome": "no growth of NiSi2, with solid SiO2 favoured", "route": "A closed route for one unit of film, which doesn't run at any useful rate. It's pieced together from the commonest steps in any of that simulation's cycles, with a preference for taking up a co-reactant and for ordinary by-products.", "net": {"reaction": "Ni(dmap)2(g) + Si2H6(g) → NiSi2(s) + CH3N(CH3)CH2C(CH3)O(g) + CH3CHCH2(g) + CH3NCH2(g) + 3 H2(g) + H2O(g)", "electronic energy, and free energy at 200, 300 and 400 °C with each gas at 1 bar, in eV": {"rev-vdW-DF2": [0.0, -4.16, -4.93, -5.71], "r²SCAN+rVV10": [0.39, -3.76, -4.54, -5.32], "optB88-vdW": [0.39, -3.76, -4.54, -5.32], "RPBE": [-0.93, -5.08, -5.85, -6.63]}, "agreement": "The functionals agree on the sign at 300 °C, where they differ by up to 1.31 eV, or 26% of its mean size.", "by_other_methods": {"about": "Enthalpy at 298 K, partly from measurement. The gases and the solid's free atoms are in each method, in Gaussians, with rev-vdW-DF2's vibrations. The atoms condense by their elements' measured enthalpies of sublimation (CRC Handbook, 2000), and a compound forms from its elements in rev-vdW-DF2. It has no spin–orbit coupling, whose lowering of a heavy atom would put deposition further downhill. No rate or simulation uses it. Against the tabulated enthalpies of 12 reductions of gaseous halides and oxides by H₂, the mean absolute error was 0.46 eV (20% of the mean size) in ωB97M-V, 0.55 (23%) in ωB97M(2) and 0.35 (15%) in CCSD(T). So ωB97M-V missed our pass mark (0.5 eV and 15%). On the 26 reactions by which the slabs' methods were checked, the mean absolute error was 0.72 eV (21% of the mean size) in ωB97M-V, 0.85 (25%) in ωB97M(2) and 0.32 (9.4%) in CCSD(T). On the 3 that burn ligands, the mean absolute error was 1.68 eV (2.7% of the mean size) in ωB97M-V, 1.68 (2.7%) in ωB97M(2) and 0.32 (2.1%) in CCSD(T) (on the 1 that gave a value). No scored case had Rh or Ir. The double hybrid ωB97M(2) can break down on Ni and Co complexes: it gives 4.0 eV for Ni(CO)4 → Ni + 4 CO, over twice CCSD(T)'s 1.9. No scored case had Co.", "enthalpy_at_25_°C_eV": {"CCSD(T)": 0.03, "ωB97M-V": -0.42, "ωB97M(2)": 0.49}}}, "doses": [{"dose": "Ni(dmap)2", "sum": "Ni(dmap)2(g) + 2 Si* → NiSi2(s) + CH3N(CH3)CH2C(CH3)O(g) + CH3CHCH2(g) + CH3NCH2(g) + H2(g) + O*", "steps": [{"step": "Ni(dmap)2(g) → Ni(dmap)2*", "rev-vdW-DF2": [-1.5, 0.0, 3.7, 3.7, 3.6], "r²SCAN+rVV10": [-1.72, 0.0, 3.7, 3.7, 3.6], "optB88-vdW": [-1.69, 0.0, 3.7, 3.7, 3.6], "RPBE": [0.05, 0.05, -3.4, -3.0, -2.7]}, {"step": "Ni(dmap)2* → Ni(CH3N(CH3)CH2C(CH3)O)(dmap)* + H*", "note": "Its top isn't a converged saddle, but is held where a learned potential's was.", "rev-vdW-DF2": [-1.56, 0.63, 9.0, 9.9, 10.6], "r²SCAN+rVV10": [-1.64, 0.41, 11.4, 11.9, 12.3], "optB88-vdW": [-1.55, 0.57, 9.7, 10.5, 11.0], "RPBE": [-0.99, 0.69, 8.4, 9.4, 10.1], "log10_prefactor": 15.5}, {"step": "Ni(CH3N(CH3)CH2C(CH3)O)(dmap)* → Ni(dmap)* + CH3N(CH3)CH2C(CH3)O*", "rev-vdW-DF2": [-1.32, 9.0, 9.7, 10.2], "r²SCAN+rVV10": [-1.32, 0.45, 8.2, 9.0, 9.6], "optB88-vdW": [-1.23, 0.39, 8.9, 9.6, 10.1], "RPBE": [-1.33, 0.4, 8.7, 9.5, 10.0], "bonds_at_the_saddle": "Ni–O 2.02 Å", "log10_prefactor": 13.0}, {"step": "Ni(dmap)* → Ni* + dmap*", "note": "Its lowest proposed path had no saddle. Any further barrier is the height of a pose on that path over the lowest one.", "rev-vdW-DF2": [0.15, 0.58, 8.5, 9.6, 10.4], "r²SCAN+rVV10": [0.15, 0.64, 7.9, 9.1, 10.0], "optB88-vdW": [0.18, 0.56, 8.7, 9.8, 10.6], "RPBE": [0.2, 0.3, 10.8, 11.3, 11.6], "log10_prefactor": 14.7}, {"step": "dmap* → CH3N(CH3)CHCH(CH3)O* + H*", "rev-vdW-DF2": [0.61, 1.4, 1.0, 3.3, 5.0], "r²SCAN+rVV10": [0.58, 1.5, 0.0, 2.5, 4.3], "optB88-vdW": [0.56, 1.38, 1.2, 3.6, 5.2], "RPBE": [0.48, 1.07, 4.5, 6.3, 7.5], "bonds_at_the_saddle": "C–H 2.03 Å", "log10_prefactor": 15.7}, {"step": "CH3N(CH3)CHCH(CH3)O* → CH3N(CH2)CHCH(CH3)O* + H*", "note": "Its lowest proposed path had no saddle. Any further barrier is the height of a pose on that path over the lowest one.", "rev-vdW-DF2": [-0.25, 0.82, 5.1, 6.5, 7.5], "r²SCAN+rVV10": [-0.42, 0.79, 5.4, 6.8, 7.8], "optB88-vdW": [-0.24, 0.83, 4.9, 6.4, 7.5], "RPBE": [-0.11, 0.89, 4.4, 6.0, 7.1], "log10_prefactor": 13.7}, {"step": "CH3N(CH2)CHCH(CH3)O* → CH3CH(O)CHN(CH2)CH2* + H*", "rev-vdW-DF2": [-0.01, 0.86, 4.3, 5.7, 6.7], "r²SCAN+rVV10": [-0.05, 0.83, 4.6, 5.9, 6.8], "optB88-vdW": [-0.05, 0.85, 4.4, 5.8, 6.7], "RPBE": [0.04, 0.94, 3.5, 5.0, 6.1], "bonds_at_the_saddle": "C–H 1.86 Å", "log10_prefactor": 13.2}, {"step": "CH3CH(O)CHN(CH2)CH2* → CH3CHCHN(CH2)CH2* + O*", "rev-vdW-DF2": [0.14, 1.05, 2.9, 4.8, 6.2], "r²SCAN+rVV10": [0.13, 1.07, 2.7, 4.7, 6.0], "optB88-vdW": [0.09, 1.04, 3.0, 4.9, 6.2], "RPBE": [0.03, 1.2, 1.3, 3.5, 5.0], "bonds_at_the_saddle": "C–O 2.02 Å", "log10_prefactor": 14.1}, {"step": "CH3N(CH3)CH2C(CH3)O* → CH3N(CH3)CH2C(CH3)O(g)", "rev-vdW-DF2": [1.9, 1.9, 1.4, 4.7, 7.0], "r²SCAN+rVV10": [2.09, 2.09, -0.7, 3.0, 5.6], "optB88-vdW": [2.01, 2.01, 0.3, 3.8, 6.2], "RPBE": [0.32, 0.32, 13.0, 13.1, 13.1], "log10_prefactor": 21.4}, {"step": "CH3CHCHN(CH2)CH2* → CH2CHCHN(CH2)CH2* + H*", "rev-vdW-DF2": [0.62, 1.22, 1.5, 3.6, 5.0], "r²SCAN+rVV10": [0.58, 1.3, 0.7, 2.9, 4.4], "optB88-vdW": [0.56, 1.2, 1.8, 3.7, 5.1], "RPBE": [0.68, 1.16, 2.2, 4.1, 5.4], "bonds_at_the_saddle": "C–H 1.65 Å", "log10_prefactor": 14.3}, {"step": "CH2CHCHN(CH2)CH2* → CH2NCH2* + CH2CHCH*", "rev-vdW-DF2": [0.0, 1.41, -0.2, 2.2, 4.0], "r²SCAN+rVV10": [-0.12, 1.51, -1.4, 1.3, 3.1], "optB88-vdW": [-0.03, 1.39, 0.0, 2.4, 4.1], "RPBE": [-0.05, 1.33, 0.6, 2.9, 4.5], "bonds_at_the_saddle": "C–N 2.02 Å", "log10_prefactor": 14.6}, {"step": "CH2NCH2* + H* → CH3NCH2*", "rev-vdW-DF2": [-0.17, 0.61, 7.0, 8.1, 8.9], "r²SCAN+rVV10": [0.0, 0.78, 5.1, 6.5, 7.5], "optB88-vdW": [-0.22, 0.59, 7.2, 8.2, 9.0], "RPBE": [-0.42, 0.47, 8.4, 9.3, 9.9], "bonds_at_the_saddle": "C–H 1.77 Å", "log10_prefactor": 13.4}, {"step": "CH2CHCH* + H* → CH3CHCH*", "rev-vdW-DF2": [-0.1, 0.98, 2.8, 4.6, 5.9], "r²SCAN+rVV10": [0.04, 1.16, 0.9, 3.0, 4.5], "optB88-vdW": [-0.08, 1.03, 2.3, 4.2, 5.5], "RPBE": [-0.33, 1.03, 2.3, 4.2, 5.5], "bonds_at_the_saddle": "C–H 1.74 Å", "log10_prefactor": 13.2}, {"step": "CH3CHCH* + H* → CH3CHCH2*", "rev-vdW-DF2": [-0.3, 1.04, 1.2, 3.0, 4.3], "r²SCAN+rVV10": [-0.2, 1.16, -0.1, 1.9, 3.4], "optB88-vdW": [-0.26, 1.16, -0.1, 1.9, 3.4], "RPBE": [-0.08, 1.38, -2.4, 0.0, 1.7], "bonds_at_the_saddle": "C–H 1.70 Å", "log10_prefactor": 12.2}, {"step": "CH3CHCH2* → CH3CHCH2(g)", "rev-vdW-DF2": [1.07, 1.07, 7.2, 9.0, 10.3], "r²SCAN+rVV10": [1.23, 1.23, 5.4, 7.6, 9.1], "optB88-vdW": [1.1, 1.1, 6.8, 8.7, 10.1], "RPBE": [0.33, 0.33, 13.0, 13.1, 13.1], "log10_prefactor": 18.4}, {"step": "CH3NCH2* → CH3NCH2(g)", "rev-vdW-DF2": [1.36, 1.36, 3.8, 6.1, 7.8], "r²SCAN+rVV10": [1.5, 1.5, 2.3, 4.9, 6.7], "optB88-vdW": [1.41, 1.41, 3.2, 5.7, 7.4], "RPBE": [0.59, 0.59, 11.9, 12.9, 13.1], "log10_prefactor": 18.1}, {"step": "2 H* → H2*", "rev-vdW-DF2": [0.52, 1.32, 0.0, 2.3, 3.9], "r²SCAN+rVV10": [0.79, 1.58, -2.8, 0.0, 1.9], "optB88-vdW": [0.54, 1.36, -0.5, 1.9, 3.5], "RPBE": [0.45, 1.36, -0.5, 1.9, 3.5], "bonds_at_the_saddle": "H–H 1.08 Å", "log10_prefactor": 13.9}, {"step": "H2* → H2(g)", "rev-vdW-DF2": [0.05, 0.05, 11.3, 11.2, 11.1], "r²SCAN+rVV10": [0.04, 0.04, 11.4, 11.3, 11.2], "optB88-vdW": [0.06, 0.06, 11.1, 11.1, 11.0], "RPBE": [-0.02, 0.0, 12.0, 11.8, 11.6], "log10_prefactor": 11.6}, {"step": "Ni* → Ni(s)", "reaction_energy_eV": {"rev-vdW-DF2": 0.28, "r²SCAN+rVV10": 0.28, "optB88-vdW": 0.23, "RPBE": 0.4}}, {"step": "1/2 Ni(s) + Si* → 1/2 NiSi2(s)", "times": "2", "reaction_energy_eV": {"rev-vdW-DF2": -0.59, "r²SCAN+rVV10": -0.73, "optB88-vdW": -0.47, "RPBE": -0.49}}]}, {"dose": "Si2H6", "sum": "Si2H6(g) + O* → 2 H2(g) + H2O(g) + 2 Si*", "steps": [{"step": "Si2H6(g) → Si2H6*", "rev-vdW-DF2": [-0.36, 0.0, 5.0, 5.0, 4.9], "r²SCAN+rVV10": [-0.35, 0.0, 5.0, 5.0, 4.9], "optB88-vdW": [-0.44, 0.0, 5.0, 5.0, 4.9], "RPBE": [0.2, 0.2, 0.2, 0.8, 1.3]}, {"step": "Si2H6* → SiH3SiH2* + H*", "rev-vdW-DF2": [-0.76, 0.55, 7.0, 7.9, 8.5], "r²SCAN+rVV10": [-0.98, 0.57, 6.8, 7.7, 8.4], "optB88-vdW": [-0.74, 0.6, 6.5, 7.5, 8.1], "RPBE": [-0.68, 0.67, 5.7, 6.8, 7.6], "bonds_at_the_saddle": "Si–H 1.73 Å", "log10_prefactor": 12.7}, {"step": "SiH3SiH2* → SiH2* + SiH3*", "rev-vdW-DF2": [-0.25, 0.66, 5.1, 6.3, 7.1], "r²SCAN+rVV10": [-0.34, 0.72, 4.4, 5.7, 6.6], "optB88-vdW": [-0.17, 0.77, 3.9, 5.3, 6.3], "RPBE": [-0.1, 0.81, 3.5, 4.9, 6.0], "bonds_at_the_saddle": "Si–Si 2.53 Å", "log10_prefactor": 12.1}, {"step": "SiH3* → SiH2* + H*", "rev-vdW-DF2": [0.04, 0.74, 4.7, 6.0, 6.9], "r²SCAN+rVV10": [-0.04, 0.82, 3.8, 5.2, 6.3], "optB88-vdW": [0.12, 0.84, 3.6, 5.1, 6.1], "RPBE": [0.11, 0.83, 3.7, 5.1, 6.2], "bonds_at_the_saddle": "Si–H 1.59 Å", "log10_prefactor": 12.5}, {"step": "SiH2* → SiH* + H*", "times": "2", "rev-vdW-DF2": [-0.1, 0.39, 9.5, 10.1, 10.5], "r²SCAN+rVV10": [-0.14, 0.42, 9.1, 9.8, 10.3], "optB88-vdW": [-0.12, 0.42, 9.2, 9.9, 10.3], "RPBE": [-0.13, 9.7, 10.3, 10.7], "bonds_at_the_saddle": "Si–H 1.98 Å", "log10_prefactor": 13.5}, {"step": "SiH* → Si* + H*", "times": "2", "note": "Its lowest proposed path only rose, with no saddle, so the barrier is a lower bound for that path.", "rev-vdW-DF2": [-0.28, 0.14, 11.8, 12.0, 12.2], "r²SCAN+rVV10": [-0.3, 0.19, 11.3, 11.6, 11.8], "optB88-vdW": [-0.32, 0.14, 11.8, 12.0, 12.2], "RPBE": [-0.33, 0.14, 11.8, 12.0, 12.1], "log10_prefactor": 13.2}, {"step": "2 H* → H2*", "times": "2", "values": "as above"}, {"step": "H2* → H2(g)", "times": "2", "values": "as above"}, {"step": "H* + O* → OH*", "rev-vdW-DF2": [-0.78, 0.72, 5.7, 6.9, 7.8], "r²SCAN+rVV10": [-0.86, 0.81, 4.8, 6.1, 7.1], "optB88-vdW": [-0.68, 0.81, 4.7, 6.1, 7.1], "RPBE": [-0.75, 0.88, 4.0, 5.5, 6.6], "bonds_at_the_saddle": "O–H 1.48 Å", "log10_prefactor": 13.3}, {"step": "OH* + H* → H2O*", "rev-vdW-DF2": [1.16, 1.65, -4.2, -1.2, 0.8], "r²SCAN+rVV10": [1.35, 1.85, -6.3, -3.0, -0.6], "optB88-vdW": [1.26, 1.77, -5.5, -2.4, -0.1], "RPBE": [1.13, 1.73, -5.1, -2.0, 0.2], "bonds_at_the_saddle": "O–H 1.32 Å", "log10_prefactor": 13.2}, {"step": "H2O* → H2O(g)", "rev-vdW-DF2": [0.26, 0.26, 12.7, 13.0, 13.1], "r²SCAN+rVV10": [0.35, 0.35, 11.8, 12.2, 12.5], "optB88-vdW": [0.25, 0.25, 12.9, 13.1, 13.1], "RPBE": [-0.05, 0.0, 13.0, 13.1, 13.1], "log10_prefactor": 15.3}]}]}, "competing_reactions": {"fastest_steps_of_each_reactant_and_ligand": {"Ni(dmap)2*": [{"step": "Ni(dmap)2* → Ni(CH3N(CH3)CH2C(CH3)O)(dmap)* + H*", "values": "as above"}, {"step": "Ni(dmap)2* → Ni(dmap)* + dmap*", "rev-vdW-DF2": [-3.48, 0.68, 6.1, 7.3, 8.2], "r²SCAN+rVV10": [-3.6, 0.48, 8.3, 9.1, 9.7], "optB88-vdW": [-3.34, 0.61, 6.8, 7.9, 8.7], "RPBE": [-3.08, 0.76, 5.3, 6.6, 7.6], "bonds_at_the_saddle": "Ni–N 2.08 Å", "log10_prefactor": 13.3}, {"step": "Ni(dmap)2* → Ni(dmap)2(g)", "rev-vdW-DF2": [1.5, 1.5, 3.5, 6.0, 7.8], "r²SCAN+rVV10": [1.72, 1.72, 1.2, 4.1, 6.2], "optB88-vdW": [1.69, 1.69, 1.5, 4.4, 6.4], "RPBE": [-0.05, 0.0, 13.0, 13.1, 13.1], "log10_prefactor": 19.3}], "Si2H6*": [{"step": "Si2H6* → Si2H6(g)", "rev-vdW-DF2": [0.36, 0.36, 11.8, 12.3, 12.6], "r²SCAN+rVV10": [0.35, 0.35, 11.9, 12.4, 12.7], "optB88-vdW": [0.44, 0.44, 11.0, 11.6, 12.0], "RPBE": [-0.2, 0.0, 13.0, 13.1, 13.1], "log10_prefactor": 15.5}, {"step": "Si2H6* → SiH3SiH2* + H*", "values": "as above"}, {"step": "Si2H6* → 2 SiH3*", "rev-vdW-DF2": [-1.05, 0.83, 3.4, 4.8, 5.9], "r²SCAN+rVV10": [-1.28, 0.86, 3.0, 4.6, 5.6], "optB88-vdW": [-1.03, 0.92, 2.3, 4.0, 5.2], "RPBE": [-0.9, 1.07, 0.8, 2.7, 4.1], "bonds_at_the_saddle": "Si–Si 2.61 Å", "log10_prefactor": 12.1}], "dmap*": [{"step": "dmap* → CH3N(CH3)CHCH(CH3)O* + H*", "values": "as above"}, {"step": "dmap* → CH3N(CH3)CH2C(CH3)O* + H*", "rev-vdW-DF2": [0.61, 1.6, -1.9, 0.8, 2.7], "r²SCAN+rVV10": [0.63, 1.58, -1.7, 0.9, 2.8], "optB88-vdW": [0.57, 1.58, -1.8, 0.9, 2.8], "RPBE": [0.76, 1.6, -1.9, 0.8, 2.7], "bonds_at_the_saddle": "C–H 2.25 Å", "log10_prefactor": 14.8}]}, "the_precursor_alone": {"about": "One dose and purge of the precursor on the clean face at 400 °C, in rev-vdW-DF2's simulation.", "gases_given_off_less_taken_up_per_nm2": {"H2(g)": 11, "CH3NCH2(g)": 10, "Ni(dmap)2(g)": -10, "CH3N(CH3)CH2C(CH3)O(g)": 10, "CH3CHCH2(g)": 9.8, "C2H2(g)": 0.2, "C2H4(g)": 0.029}, "left_on_each_nm2": {"O*": 10, "CH2CHCH*": 0.27}, "one_of_its_routes": "1/3 NiSi2(s) + Ni(dmap)2(g) → 2/3 Ni2Si(s) + CH3N(CH3)CH2C(CH3)O(g) + CH3CHCH2(g) + CH3NCH2(g) + H2(g) + O*", "steps": [{"step": "Ni(dmap)2(g) → Ni(dmap)2*", "values": "as above"}, {"step": "Ni(dmap)2* → Ni(CH3N(CH3)CH2C(CH3)O)(dmap)* + H*", "values": "as above"}, {"step": "Ni(CH3N(CH3)CH2C(CH3)O)(dmap)* → Ni(dmap)* + CH3N(CH3)CH2C(CH3)O*", "values": "as above"}, {"step": "Ni(dmap)* → Ni* + dmap*", "values": "as above"}, {"step": "dmap* → CH3N(CH3)CHCH(CH3)O* + H*", "values": "as above"}, {"step": "CH3N(CH3)CHCH(CH3)O* → CH3N(CH2)CHCH(CH3)O* + H*", "values": "as above"}, {"step": "CH3N(CH2)CHCH(CH3)O* → CH3CH(O)CHN(CH2)CH2* + H*", "values": "as above"}, {"step": "CH3CH(O)CHN(CH2)CH2* → CH3CHCHN(CH2)CH2* + O*", "values": "as above"}, {"step": "CH3N(CH3)CH2C(CH3)O* → CH3N(CH3)CH2C(CH3)O(g)", "values": "as above"}, {"step": "CH3CHCHN(CH2)CH2* → CH2CHCHN(CH2)CH2* + H*", "values": "as above"}, {"step": "CH2CHCHN(CH2)CH2* → CH2NCH2* + CH2CHCH*", "values": "as above"}, {"step": "CH2NCH2* + H* → CH3NCH2*", "values": "as above"}, {"step": "CH2CHCH* + H* → CH3CHCH*", "values": "as above"}, {"step": "CH3CHCH* + H* → CH3CHCH2*", "values": "as above"}, {"step": "CH3CHCH2* → CH3CHCH2(g)", "values": "as above"}, {"step": "CH3NCH2* → CH3NCH2(g)", "values": "as above"}, {"step": "2 H* → H2*", "values": "as above"}, {"step": "H2* → H2(g)", "values": "as above"}, {"step": "Ni* → Ni(s)", "values": "as above"}, {"step": "2/3 NiSi2(s) → 1/3 Ni2Si(s) + Si*", "times": "2", "reaction_energy_eV": {"rev-vdW-DF2": 0.22, "r²SCAN+rVV10": 0.38, "optB88-vdW": 0.13, "RPBE": 0.14}}, {"step": "1/2 Ni(s) + Si* → 1/2 NiSi2(s)", "times": "2", "values": "as above"}]}, "by_thermodynamics": {"about": "Each reactant's most favourable overall reaction by itself or with the film, whatever its rate, among the calculated solids and this network's gases, by rev-vdW-DF2's free energy at 300 °C.", "Ni(dmap)2": {"reaction": "27/2 NiSi2(s) + Ni(dmap)2(g) → 1/2 Si3N4(s) + 29/2 NiSi(s) + SiO2(s) + 10 SiC(s) + 12 H2(g)", "electronic energy, and free energy at 200, 300 and 400 °C with each gas at 1 bar, in eV": {"rev-vdW-DF2": [-12.47, -20.58, -21.72, -22.88], "r²SCAN+rVV10": [-12.01, -20.13, -21.27, -22.43], "optB88-vdW": [-14.07, -22.19, -23.32, -24.49], "RPBE": [-8.52, -16.64, -17.78, -18.94]}, "agreement": "The functionals agree on the sign at 300 °C, where they differ by up to 5.54 eV, or 26% of its mean size."}, "Si2H6": {"reaction": "Si2H6(g) → 2 Si(s) + 3 H2(g)", "electronic energy, and free energy at 200, 300 and 400 °C with each gas at 1 bar, in eV": {"rev-vdW-DF2": [-0.58, -1.56, -1.74, -1.92], "r²SCAN+rVV10": [-0.48, -1.46, -1.64, -1.82], "optB88-vdW": [-0.52, -1.49, -1.67, -1.86], "RPBE": [-0.12, -1.1, -1.28, -1.46]}, "agreement": "The functionals agree on the sign at 300 °C, where they differ by up to 0.46 eV, or 29% of its mean size."}}, "decomposition_in_the_gas": {"method": "Single points in Gaussian bases in our DFT code, on PBE0-D3(BJ) structures, for the single steps that a search with the learned potential OrbMol-v2 found likeliest. Saddles have transition-state theory's rates, and bonds that break without one a ceiling, from rejoining at every collision. The rates are for 10 Pa of the vapour in 100 Pa of N2, and are forward ones alone, so less is lost where the products rejoin. Surfaces, chains and routes of several steps aren't counted, and can be far faster. Against 5 measured rates of silanes' and aluminium alkyls' eliminations at high pressure, the rates were off by a mean factor of 18.1 in ωB97M-V, 19.8 in PBE0-D3(BJ) and 86.0 in r²SCAN-D4. As free-energy barriers, in ωB97M-V, 8 differences between them of over 0.2 eV (0.68 on average) were 29% off, and 100% had the right sign. So ωB97M-V missed our pass mark (tenfold, with differences under 50% off and 85% right in sign). No transition metal's rate was checked, nor the slowing at low pressure. These rates aren't in the simulation.", "Ni(dmap)2": {"fastest_at_400_°C": "Ni(dmap)2 → NiH(dmap) + CH3N(CH3)CH2C(CH3)O", "doubts": ["Some of these results are doubtful; see the notes after them."], "log10 of the calculated channels' forward rate per second at 200, 300 and 400 °C": {"ωB97M-V": [-4.7, -1.4, 0.9], "PBE0-D3(BJ)": [-3.3, -0.3, 1.9], "r²SCAN-D4": [-3.3, 0.2, 2.5], "ωB97M(2)": [-8.7, -3.2, 0.1], "CCSD(T)": [-6.8, -1.6, 0.8]}, "notes_on_the_results": {"doubts": ["The total lacks Ni(dmap)2 → Ni(dmap)(CH3) + CH3N(CH3)CH2CHO, which has no rate but may be faster.", "The fastest channel, Ni(dmap)2 → NiH(dmap) + CH3N(CH3)CH2C(CH3)O, needs a change of spin, so its real rate may be lower by many powers of ten.", "ωB97M-V's energy of Ni(dmap)2 → NiH(dmap) + CH3N(CH3)CH2C(CH3)O is 44 kJ/mol below CCSD(T)'s 293 (both electronic), so the main value is unsure.", "The energy of Ni(dmap)2 → NiH(dmap) + CH3N(CH3)CH2C(CH3)O by ωB97M(2) lies 49 kJ/mol outside the other functionals' 243 to 262 (all electronic). Either side may be wrong."]}}, "Si2H6": {"fastest_at_400_°C": "Si2H6 → SiH4 + SiH2", "doubts": ["Some of these results are doubtful; see the notes after them."], "log10 of the calculated channels' forward rate per second at 200, 300 and 400 °C": {"ωB97M-V": [-7.6, -3.8, -1.2], "PBE0-D3(BJ)": [-9.8, -5.4, -2.5], "r²SCAN-D4": [-9.9, -5.5, -2.6], "ωB97M(2)": [-8.0, -4.1, -1.5], "CCSD(T)": [-8.0, -4.1, -1.5]}, "notes_on_the_results": {"doubts": ["This molecule is one of the check's. At 327 °C and high pressure, ωB97M-V's rate for single molecules is 25 times too fast."]}}}}, "simulated_growth": {"about": "Simulated every 25 °C. Growth is the metal's atoms a nm² in the last cycle, and counts from 0.15. It's unlimited, as in chemical vapour deposition, if it's over 30 or if a dose of the precursor by itself still deposits over a quarter as much after 200 to 1,900 s of it, on the shared steps, which lack any traps or routes that this cycle's add. That deposit may then still be changing, by tenfold or more. What one reactant deposits otherwise is named at about that share, and etching is a net loss of the metal. Such rates assume an endless supply of gas. Self-limited growth needn't be saturated, since the cycle may clear the residues that stop a reactant by itself. A window is where growth is self-limited, the metal's share of the deposit is within 9 at.% of the film's, the precursor doesn't go on depositing with its residues, and no foreign solid is named. One is named only if it's favoured at the end of every dose (in unlimited growth, of the precursor's), among the elements and the incomplete set of compounds, nearly all binary, that were calculated. The face also has to hold over one atom a nm² of each of its foreign elements, even if only in whole ligands, so a solid may be favoured within a window too. Of several, the one that gains most for each of its atoms is named, though another may be more stable. All four functionals put every checked deposition from a halide, a carbonyl or RuO4 too far uphill, by about half of its enthalpy's mean size, so a lack of growth, or etching, may be false even where they agree.", "doubt": "Any metal from the precursor by itself grows at this compound face's rates, though it would soon cover the face, so such growth may be false. The precursor's carbon has no sink in the model's main runs, so any that stays shuts the face, and limits the growth by assumption. A lack of deposition by the precursor alone, or a window's upper end, is therefore no sign that it's stable. In the other limit, if its carbon can also become graphite with no barrier, which may be too easy, the precursor alone still stops up to 650 °C in rev-vdW-DF2. Other residues, or fragments that don't reach bare C, can still shut the face, so that is no sign of stability either. Near or below the simulated amounts of O*, DFT's layers rebuild the face or react, so their saturation is unsure, and a real face may go on reacting.", "rev-vdW-DF2": {"outcomes": {"50 to 575 °C": "no growth of NiSi2, with solid SiO2 favoured", "600 to 650 °C": "unlimited growth, with solid SiO2 favoured"}, "°C": [100, 150, 200, 250, 300, 350, 400], "Ni in a cycle": [0, 0, 0, 0.0072, 0, 0, 0], "Si in a cycle": [0, 0, 0, 0.014, 0, 0, 0], "Ni from the precursor alone, with no sink for its carbon": [0, 0, 0, 0.021, 0, 0, 0.005], "Ni from the precursor alone, if its residues can form solids, and its carbon graphite, with no barrier": [0, 0, 0, 0.021, 0, 0, 0], "still_changing_in_the_last_cycle": "250 °C", "earlier_cycles_that_did_grow_where_the_last_doesn't,_if_ten_or_more": {"250 °C": 22, "275 °C": 14, "300 °C": 12}, "C left in broken ligands by its first dose": [6.4, 12, 17, 12, 6.0, 2.5, 0.86], "at_400_°C_where_the_cycles_give_no_growth": {"left_on_each_nm2": {"Si*": 16, "O*": 11}, "most_limiting_step": "C* + O* → CO*, in the dose and purge of Si2H6. Its barrier on the bare face is 0.90 eV. Made ten times faster both ways, it raises the growth a few cycles later from 0.00034 to 0.00062, the most of 29 tried that pile up no residue. Over the last 20 of 200 more cycles the mean growth is 0.00034 with that haste, and 0.00021 without."}}, "r²SCAN+rVV10": {"outcomes": {"50 to 625 °C": "no growth of NiSi2, with solid SiO2 favoured", "650 °C": "unlimited growth, with solid SiO2 favoured"}, "°C": [100, 150, 200, 250, 300, 350, 400], "Ni in a cycle": [0, 0, 0, 0, 0, 0, 0], "Si in a cycle": [0, 0.0076, 0, 0, 0.0092, 0, 0], "Ni from the precursor alone, with no sink for its carbon": [0, 0, 0, 0, 0.024, 0, 0], "Ni from the precursor alone, if its residues can form solids, and its carbon graphite, with no barrier": [0, 0, 0, 0, 0.024, 0, 0], "still_changing_in_the_last_cycle": "275 to 300 °C", "earlier_cycles_that_did_grow_where_the_last_doesn't,_if_ten_or_more": {"300 °C": 14, "325 °C": 13, "350 °C": 11}, "C left in broken ligands by its first dose": [8.9, 10, 20, 19, 16, 5.8, 2.7], "at_400_°C_where_the_cycles_give_no_growth": {"left_on_each_nm2": {"Si*": 16, "O*": 11}, "most_limiting_step": "None was found within a few cycles, but making OH* + H* → H2O* ten times faster both ways helps later. Over the last 20 of 200 more cycles the mean growth is 0.00043 with that haste, and 8e-05 without. No other step was followed so long."}}, "optB88-vdW": {"outcomes": {"50 to 550 °C": "no growth of NiSi2, with solid SiO2 favoured", "575 to 650 °C": "unlimited growth, with solid SiO2 favoured"}, "°C": [100, 150, 200, 250, 300, 350, 400], "Ni in a cycle": [0, 0, 0, 0, 0, 0, 0], "Si in a cycle": [0, 0.01, 0, 0.0061, 0, 0, 0], "Ni from the precursor alone, with no sink for its carbon": [0, 0, 0, 0.027, 0.013, 0.014, 0.019], "Ni from the precursor alone, if its residues can form solids, and its carbon graphite, with no barrier": [0, 0, 0, 0.027, 0.013, 0.014, 0.019], "still_changing_in_the_last_cycle": "175 and 225 to 250 °C", "earlier_cycles_that_did_grow_where_the_last_doesn't,_if_ten_or_more": {"250 °C": 19, "275 °C": 12, "300 °C": 10}, "C left in broken ligands by its first dose": [6.4, 16, 20, 18, 7.1, 6.2, 3.5], "at_400_°C_where_the_cycles_give_no_growth": {"left_on_each_nm2": {"Si*": 16, "O*": 11}, "most_limiting_step": "C* + O* → CO*, in the dose and purge of Si2H6. Its barrier on the bare face is 0.96 eV. Made ten times faster both ways, it raises the growth a few cycles later from 0.00051 to 0.001, the most of 27 tried that pile up no residue. Over the last 20 of 200 more cycles the mean growth is 0.00069 with that haste, and 0.00034 without."}}, "RPBE": {"outcomes": {"50 to 650 °C": "no growth of NiSi2"}, "°C": [100, 150, 200, 250, 300, 350, 400], "Ni in a cycle": [0, 0, 0, 0, 0, 0, 0], "Si in a cycle": [0, 0, 0, 0, 0, 0, 0], "Ni from the precursor alone, with no sink for its carbon": [0, 0, 0, 0, 0, 0, 0], "Ni from the precursor alone, if its residues can form solids, and its carbon graphite, with no barrier": [0, 0, 0, 0, 0, 0, 0], "still_changing_in_the_last_cycle": "500 °C", "C left in broken ligands by its first dose": [0, 0, 0, 0, 0, 0, 0], "at_400_°C_where_the_cycles_give_no_growth": {"left_on_each_nm2": {"Si*": 1.5}, "most_limiting_step": "Ni(dmap)2* → Ni(CH3N(CH3)CH2C(CH3)O)(dmap)* + H*, in the dose and purge of Ni(dmap)2. Its barrier on the bare face is 0.69 eV. Made ten times faster both ways, it raises the growth a few cycles later from 5.9e-05 to 0.00057, the most of 23 tried that pile up no residue. Over the last 20 of 200 more cycles the mean growth is 0.00053 with that haste, and 6e-05 without."}}, "rev-vdW-DF2, if every adsorbate crowds every other": {"50 to 525 °C": "no growth of NiSi2, with solid SiO2 favoured", "550 to 650 °C": "self-limited growth, with solid SiO2 favoured"}}, "one_simulated_cycle": {"about": "Cycle 100 of rev-vdW-DF2's simulation at 400 °C, on each nm². Only the largest amounts are given.", "doses": [{"dose": "Ni(dmap)2", "gases_given_off_less_taken_up": {}, "left_after_its_purge": {"Si*": 16, "O*": 11}, "change_in_solids": {}}, {"dose": "Si2H6", "gases_given_off_less_taken_up": {}, "left_after_its_purge": {"Si*": 16, "O*": 11}, "change_in_solids": {}}]}, "simulated_window_up_to_400_°C": {"rev-vdW-DF2": "none", "r²SCAN+rVV10": "none", "optB88-vdW": "none", "RPBE": "none", "agreement": "No functional has one.", "rev-vdW-DF2, if every adsorbate crowds every other": "none"}}